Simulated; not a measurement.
{"formula": "Sr2Ca2As2O", "space_group": "I4/mmm", "property": "lattice thermal conductivity", "of": {"temperature_K": 600}, "method": {"name": "the phonons' Boltzmann equation with three-phonon, four-phonon and isotope scattering, and wave-like tunnelling between branches, on forces from r²SCAN+rVV10", "program": "The DFT code, phono3py 4.13 and FourPhonon 1.3, with our own scripts for the force constants", "known_error": "In our test of r²SCAN near 300 K on 44 crystals that are bonded in three dimensions, it lay typically 13% above single crystals' measured values and 50% above polycrystals', and one in ten was off by a factor of 2."}, "notes": ["The crystal is taken as perfectly ordered, and any mixing of its elements on one kind of site, as in a solid solution, would usually lower the conductivity, and greatly if their masses differ widely.", "The conductivity is a mean over directions, for the perfect lattice as it is at 0 K, whether or not that survives to this temperature.", "The force constants were fitted to the forces in 98 randomly displaced supercells, with Born charges found by perturbation theory with r²SCAN.", "The strongest bonds set the cubic forces' share, which says little of a loosely held atom.", "The carriers' medians are weighted by the heat that each mode carries, and that of the free path needn't be the product of the other two. These medians follow whichever modes still carry the heat, so more scattering can raise them.", "Branches are counted from the lowest at each wavevector.", "The phonons' mesh has 2,250 wavevectors, and a listed mode's share of the heat is that of all its equivalent wavevectors together. The modes nearest Γ also stand for the longer waves that the mesh misses, so their shares, and those of the lowest frequencies, depend on the mesh. The four-phonon rates are sampled at random, so the lifetime and share of a mode that is scattered mostly that way can be far off.", "Tunnelling between branches is in the conductivity, and is left out of the shares of the heat and of the medians.", "Wavevectors q are in the reciprocal axes of the conventional cell.", "The remaining notes are on the crystal's structure and ground state.", "The gap in r²SCAN+rVV10 is typically 20 to 30% too narrow, by our tests."], "structure": {"cell": {"a": 4.6, "c": 16.058}, "sites": [["Sr", "4e", 0, 0, 0.1702], ["Ca", "4c", 0, 0.5, 0], ["As", "4e", 0, 0, 0.3682], ["O", "2a", 0, 0, 0]], "relaxed_in": "r²SCAN+rVV10", "starting_structure": "a calculated one, made by putting other elements into a structure from the Materials Project or the Crystallography Open Database and relaxing it with the learned potential PET-OMat"}, "values": {"conductivity_W_per_m_K": 2.0, "conductivity_by_axis_W_per_m_K": {"a": 2.2, "b": 2.2, "c": 1.6}, "isotopically_pure_conductivity_W_per_m_K": 2.0, "conductivity_in_100_nm_grains_W_per_m_K": 1.6, "conductivity_by_axis_within_one_100_nm_grain_W_per_m_K": {"a": 1.9, "b": 1.9, "c": 1.2}, "frequency_below_which_heat_is_carried_in_100_nm_grains_cm-1": {"50%": 73, "90%": 271}, "percent_of_heat_by_the_lowest_three_branches_in_100_nm_grains": 61, "lattice_thermal_diffusivity_mm2_per_s": 1.2, "isochoric_heat_capacity_MJ_per_m3_K": 1.67, "heat_carriers": {"median_free_path_nm": 13, "median_speed_km_per_s": 2.9, "median_lifetime_ps": 4.5, "percent_of_heat_capacity_that_carries_half_the_heat": 1.3}, "frequency_below_which_heat_is_carried_cm-1": {"50%": 62, "90%": 234}, "percent_of_heat_by_frequency_cm-1": {"0 to 50": 39, "50 to 100": 36, "100 to 150": 8, "150 to 200": 4, "200 to 250": 4, "250 to 300": 3, "300 to 350": 3, "over 350": 3}, "percent_of_heat_by_branch": {"1": 23, "2": 22, "3": 23, "4": 3, "5": 4, "6": 1, "7 to 21": 23}, "modes_that_carry_the_most_heat": [{"branch": 1, "at": "q = (1/15, 0, 0)", "equivalent_wavevectors": 4, "frequency_cm-1": 14, "speed_km_per_s": 3.0, "lifetime_ps": 71, "percent_of_heat": 3.0}, {"branch": 3, "at": "q = (1/15, 0, 1/5)", "equivalent_wavevectors": 8, "frequency_cm-1": 33, "speed_km_per_s": 5.0, "lifetime_ps": 16, "percent_of_heat": 2.9}, {"branch": 3, "at": "q = (1/15, 0, 0)", "equivalent_wavevectors": 4, "frequency_cm-1": 26, "speed_km_per_s": 5.3, "lifetime_ps": 21, "percent_of_heat": 2.8}, {"branch": 1, "at": "q = (0, 0, 1/5)", "equivalent_wavevectors": 2, "frequency_cm-1": 12, "speed_km_per_s": 2.9, "lifetime_ps": 130, "percent_of_heat": 2.1}, {"branch": 2, "at": "q = (0, 0, 1/5)", "equivalent_wavevectors": 2, "frequency_cm-1": 12, "speed_km_per_s": 2.9, "lifetime_ps": 130, "percent_of_heat": 2.1}, {"branch": 1, "at": "q = (1/15, 0, 1/5)", "equivalent_wavevectors": 8, "frequency_cm-1": 21, "speed_km_per_s": 3.3, "lifetime_ps": 24, "percent_of_heat": 1.9}, {"branch": 2, "at": "q = (1/15, 0, 0)", "equivalent_wavevectors": 4, "frequency_cm-1": 17, "speed_km_per_s": 3.5, "lifetime_ps": 31, "percent_of_heat": 1.7}, {"branch": 3, "at": "q = (2/15, 1/15, 1/5)", "equivalent_wavevectors": 16, "frequency_cm-1": 59, "speed_km_per_s": 4.5, "lifetime_ps": 6.6, "percent_of_heat": 1.5}], "heat_capacity_weighted_anharmonic_linewidth_percent_of_frequency": 3.9, "that_linewidth_without_four_phonon_scattering_percent": 2.3, "cubic_forces_at_classical_thermal_displacements_percent_of_harmonic": 21, "four_phonon_percent_of_heat_carrying_phonons_scattering": 18, "tunnelling_percent_of_conductivity": 9}, "ground_state": {"method": "r²SCAN+rVV10", "program": "dft", "energy_above_hull_meV_per_atom": 0, "magnetic_order": "none"}, "notes_on_the_results": {"notes": ["The conductivity would be 28% higher without four-phonon scattering, and unchanged in the relaxation-time approximation.", "Our own correction for the longest sound waves, which phono3py's mesh samples poorly, gives 9% of the conductivity.", "The grains' walls are taken to scatter every phonon. The conductivity in grains includes 0.18 W/(m K) of tunnelling, which was calculated again with the walls' scattering added to the modes' widths. The values by axis within one grain include tunnelling.", "Tunnelling isn't calculated again for the mean values without four-phonon scattering and with one isotope of each element, but is held at 0.18 W/(m K).", "By the fitted force constants, the lowest optical mode at Γ is 91 cm⁻¹, moving the atoms mostly perpendicular to c, with 63% of its kinetic energy on Sr and 37% on As; and the lowest mode of the waves that double the cell, at the zone-boundary point q = (0, 0, 1), is 49 cm⁻¹, moving the atoms mostly perpendicular to c, with 43% of its kinetic energy on As, 27% on Sr and 26% on Ca. A mode can be low because its atoms are heavy, so these shares needn't show which atom is held most loosely.", "A separate calculation of its harmonic spectrum, by frozen waves, found no imaginary mode at its own wavevectors."]}, "run_times": {"this_property": ["Drawing of randomly displaced supercells: 1 s on 4 vCPUs (Intel Xeon).", "r²SCAN+rVV10 single point, 60 runs: from 9 s (28 atoms, 12 k-points) to 35 s (35 atoms, 3×3×3 k-mesh) on 16 vCPUs (AMD EPYC), summing to 13 min.", "r²SCAN+rVV10 single point, 42 runs: from 15 s (21 atoms, 12 k-points) to 26 s (28 atoms, 2×2×2 k-mesh) on 4 vCPUs, summing to 15 min.", "r²SCAN DFPT permittivity and Born charges with their ground state (7 atoms, 147 k-points, 1,176-point k-mesh for the density and further k-points of its own for the field's response): 40 s on 16 vCPUs (AMD EPYC).", "phono3py and FourPhonon, phonon Boltzmann transport with three-phonon scattering and randomly sampled four-phonon processes, after a fit of force constants to given forces (7 atoms, 2,250 three-phonon q-points): 4.5 min on 16 vCPUs (AMD EPYC).", "Together these used 5.8 vCPU-hours."]}}